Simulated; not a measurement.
{"material": "Ccce AuSn₄(010) on Fm-3m Al(100)", "family": "joints between two conductors", "design": {"substrate": "Al", "film": "AuSn4", "fit": 1}, "method": "One abrupt interface between two stoichiometric slabs in vacuum, at 0 K, with the film strained to the substrate. Indices are on the axes of each space group's standard setting. Each crystal was relaxed beforehand in r²SCAN+rVV10 in VASP. The learned potential PET-MAD ranked its faces and endings, and with D3 chose the arrangement, and but for magnetic metals and some other magnets set the film's thinning and inner displacements and each slab's far face, which DFT holds as they are. r²SCAN+rVV10 in our DFT code (PAW, 480 eV, dipole correction) relaxed up to 6 Å on each side of the interface, and the same atoms of each slab alone, for up to three pairs of endings. The values are those of the pair with the highest work of separation less the cost of its two cuts, which is the potential's less what the bare slabs gain in DFT.", "check_against_measurements": {"summary": "The works were compared with published values for 30 pairs. The 6 pairs of solid elements, whose values rest on estimated surface energies, were 0.27 J/m² off (root mean square), but the 24 of a metal on a carbide, nitride or boride, mostly measured as liquid drops and then raised by 28% (the median by which the solid metals' calculated surface energies exceed their liquids' measured surface tensions), were 1.3 J/m² too high on average, and their differences hardly beat predicting none (1.15 against 1.26 J/m²). The work functions of 41 faces, nearly all of elements, were 0.31 eV off, and 0.11 eV too low on average. Works between other compounds, and the distance, are unchecked. About a fifth of the library was added after this comparison: most of its magnets, ordered alloys and semimetals, every crystal of over 24 atoms, and those with Pr, Nd or a noble gas.", "properties": {"work of separation": {"bar": "missed, with an error in a change of 1.18 J/m², against a bar of 0.45 and 1.44 for predicting no change", "least_change_taken_as_resolved": "1.45 J/m²"}, "contact potential": {"bar": "missed, with an error in a change of 0.41 eV, against a bar of 0.30 and 0.82 for predicting no change", "least_change_taken_as_resolved": "0.45 eV"}}}, "warnings": ["Nothing tests how far the two crystals would react in time, or whether this interface could be grown. Other faces, endings or oxygen contents can give very different values."], "substrate": {"formula": "Al", "space_group": "Fm-3m", "lattice_lengths_A": [3.978, 3.978, 3.978], "face": "(100)", "cells_in_the_ending": 1, "outer_planes_before_relaxing": "Al, Al at 2.0 Å", "bare_work_function_eV": 4.36}, "film": {"formula": "AuSn4", "space_group": "Ccce", "lattice_lengths_A": [6.533, 11.803, 6.516], "face": "(010)", "cells_in_the_ending": 1, "outer_planes_before_relaxing": "Au, Sn₄ at 1.5 Å (the cut goes through a plane of Au₂, and leaves it partly filled, with Au)", "on_the_relaxed_bare_face": "each element's outermost atom lies at a depth of 0.0 Å for Au and 0.8 Å for Sn", "note": "The lattice lengths are the unstrained crystal's, and the bare levels the strained film's.", "bare_work_function_eV": 4.22}, "fit": "1 cell of AuSn₄(010) on 5 of Al(100), with [100] along [01-3], in 39.6 Å² and 50 atoms; the film is strained by −3.5% and −3.7% in the plane and +4.1% along its normal", "values": {"work_of_separation_J_per_m2": 1.5, "shortest_distance_across_A": 2.62, "contact_potential_eV": -0.15}, "standard_errors": {}, "definitions": {"work_of_separation_J_per_m2": "The energy to part the interface into two relaxed slabs, with the film still strained.", "shortest_distance_across_A": "The shortest distance between an atom of the substrate and one of the film.", "contact_potential_eV": "The film's work function less the substrate's, on the bare faces that join."}, "search": ["the learned potential PET-MAD, with D3's dispersion, relaxed 32 placings, and has a work of separation of 1.67 J/m² for this one", "AuSn₄ ends, before relaxing and in one cell of its face, in Au, Sn₄ at 1.5 Å (the cut goes through a plane of Au₂, and leaves it partly filled, with Au)"], "other_endings": [], "bonding": "shortest distance across 2.62 Å (Au–Al, the film's atom first); contacts within 1.17 times their covalent radii and 0.7 Å of both atoms' shortest: Au–Al 10.1 per nm² at 2.62 Å, Sn–Al 5.1 per nm² at 3.02 Å", "structure": {"cell_A": [[2.813, 5.625, 0.0], [-5.625, 2.813, 0.0], [0.0, 0.0, 35.84]], "symbols": "Al Al Al Al Al Al Al Al Al Al Al Al Al Al Al Al Al Al Al Al Al Al Al Al Al Al Al Al Al Al Au Sn Sn Sn Sn Sn Sn Sn Sn Au Au Sn Sn Sn Sn Sn Sn Sn Sn Au", "substrate_atoms": 30, "positions_from_the_learned_potential_A": [[-1.41, 4.22, 6.62], [-2.82, 2.81, 8.65], [-1.41, 4.22, 10.66], [-2.82, 2.81, 12.67], [-1.44, 4.21, 14.67], [-2.85, 2.88, 16.6], [-1.41, 7.03, 6.62], [-2.82, 5.62, 8.65], [-1.41, 7.03, 10.66], [-2.81, 5.62, 12.67], [-1.39, 6.99, 14.67], [-2.81, 5.63, 16.93], [-4.22, 4.22, 6.62], [2.81, 5.62, 8.65], [-4.22, 4.22, 10.66], [-5.61, 2.82, 12.67], [-4.23, 4.27, 14.67], [-2.77, 8.38, 16.6], [1.4, 4.22, 6.62], [-0.0, 2.81, 8.65], [1.41, 4.22, 10.66], [-0.01, 2.83, 12.67], [1.45, 4.24, 14.67], [0.06, 2.86, 16.61], [-1.41, 1.4, 6.62], [-0.0, 5.62, 8.65], [-1.41, 1.41, 10.66], [0.01, 5.61, 12.67], [-1.4, 1.41, 14.64], [-0.06, 5.59, 16.61], [-2.78, 5.6, 29.22], [-4.91, 4.23, 28.52], [-0.64, 6.97, 28.53], [1.48, 4.96, 28.58], [-1.41, 3.42, 28.59], [-4.2, 5.12, 25.76], [-1.35, 6.11, 25.76], [1.91, 5.57, 25.71], [-1.84, 2.85, 25.71], [-4.18, 2.79, 24.07], [0.04, 4.2, 24.07], [-3.23, 7.09, 22.4], [-2.34, 4.15, 22.4], [0.06, 1.92, 22.35], [0.01, 6.5, 22.37], [-2.74, 7.75, 19.48], [-2.86, 3.51, 19.47], [0.65, 2.87, 19.52], [-0.63, 5.59, 19.53], [-1.4, 1.41, 18.25]], "relaxed_positions_A": [[-1.41, 4.22, 6.62], [-2.82, 2.81, 8.65], [-1.41, 4.22, 10.66], [-2.82, 2.81, 12.64], [-1.43, 4.2, 14.64], [-2.84, 2.86, 16.6], [-1.41, 7.03, 6.62], [-2.82, 5.62, 8.65], [-1.41, 7.03, 10.66], [-2.81, 5.63, 12.64], [-1.38, 7.0, 14.65], [-2.81, 5.63, 16.8], [-4.22, 4.22, 6.62], [2.81, 5.62, 8.65], [-4.22, 4.22, 10.66], [-5.62, 2.81, 12.64], [-4.23, 4.25, 14.65], [-2.78, 8.4, 16.6], [1.4, 4.22, 6.62], [-0.0, 2.81, 8.65], [1.41, 4.22, 10.66], [0.0, 2.82, 12.64], [1.44, 4.24, 14.64], [0.04, 2.84, 16.59], [-1.41, 1.4, 6.62], [-0.0, 5.62, 8.65], [-1.41, 1.41, 10.66], [-0.0, 5.62, 12.64], [-1.4, 1.41, 14.58], [-0.03, 5.6, 16.59], [-2.79, 5.61, 29.23], [-4.93, 4.24, 28.53], [-0.65, 6.98, 28.53], [1.47, 4.97, 28.59], [-1.42, 3.44, 28.59], [-4.22, 5.13, 25.76], [-1.36, 6.12, 25.76], [1.89, 5.58, 25.71], [-1.85, 2.86, 25.71], [-4.2, 2.81, 24.08], [0.02, 4.22, 24.07], [-3.23, 7.05, 22.48], [-2.35, 4.19, 22.48], [0.02, 1.9, 22.43], [0.03, 6.53, 22.43], [-2.76, 7.74, 19.55], [-2.84, 3.52, 19.54], [0.63, 2.82, 19.62], [-0.61, 5.62, 19.63], [-1.4, 1.41, 18.25]], "largest_force_eV_per_A": 0.022}, "run_times": ["structure search with the learned potential PET-MAD and D3 (50 atoms): 112 s on 16 vCPUs (Intel Xeon).", "r²SCAN+rVV10 relaxation of a slab in our DFT code, 3 runs (20 to 50 atoms): 31 to 119 s each on 16 vCPUs (AMD EPYC).", "r²SCAN+rVV10 single point of a slab in our DFT code, 3 runs (20 to 50 atoms): 14 to 95 s each on 16 vCPUs (AMD EPYC, Intel Xeon)."]}